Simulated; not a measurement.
{"formula": "Tl2Pd3PtS6", "space_group": "P-3m1", "property": "effective masses", "method": {"name": "r²SCAN without spin–orbit coupling or phonons, as the bare bands' conductivity masses, averaged over each edge's carriers at 300 K", "program": "The DFT code and BoltzTraP2 26.3.1", "known_error": "In our tests against HSE06 with spin–orbit coupling, r²SCAN's mean masses were 8% off for the electrons of 12 semiconductors and 13% off for the holes of nine, which were mostly too light."}, "notes": ["A carrier's mass is the harmonic mean over directions.", "The distance to the next band is the least at one k-point, among the states within 0.1 eV of the edge.", "Spin–orbit coupling on its heavy atoms can change the masses markedly."], "caution": "The crystal's structure or ground state is in some doubt; see the notes after the results.", "structure": {"cell": {"a": 7.066, "c": 6.127}, "sites": [["Tl", "2d", "1/3", "2/3", 0.3802], ["Pd", "3e", 0.5, 0, 0], ["Pt", "1a", 0, 0, 0], ["S", "6i", 0.1691, 0.8309, 0.8033]], "relaxed_in": "r²SCAN", "starting_structure": "a calculated one from the Open Quantum Materials Database"}, "values": {"electron_mass_mₑ": 0.53, "electron_masses_by_direction_mₑ": {"in the ab plane": 0.46, "along c": 0.75}, "electron_density_of_states_mass_mₑ": 0.82, "effective_density_of_conduction_states_at_300_K_per_cm3": 1.9e+19, "conduction_bottom_at": "H", "distance_to_the_next_conduction_band_eV": 0.59, "hole_mass_mₑ": 0.77, "hole_masses_by_direction_mₑ": {"in the ab plane": 0.96, "along c": 0.55}, "hole_density_of_states_mass_mₑ": 2.3, "effective_density_of_valence_states_at_300_K_per_cm3": 9e+19, "valence_top_at": "M", "distance_to_the_next_valence_band_eV": 0.22}, "ground_state": {"method": "r²SCAN", "program": "dft", "energy_above_hull_meV_per_atom": 0, "magnetic_order": "none"}, "notes_on_the_results": {"notes": ["The remaining notes are on the crystal's structure and ground state.", "Without spin–orbit coupling, a narrow gap in r²SCAN of a compound of Sb, Te, Hg or Tl can be too wide as well as too narrow."]}, "run_times": {"this_property": ["r²SCAN single point with band energies (12 atoms, 5×5×5 k-mesh, bands at 31 k-points): 15 s on 4 vCPUs (Intel Xeon).", "r²SCAN single point with band energies, 5 runs (12 atoms, 5×5×5 k-mesh): from 6 s (bands at 150 k-points) to 16 s (bands at 320 k-points) on 16 vCPUs, summing to 59 s.", "BoltzTraP2, band interpolation and Boltzmann transport (12 atoms, 5 bands, 609 irreducible k-points): 25 s on 4 vCPUs (AMD EPYC).", "Together these used 18 vCPU-minutes."]}}